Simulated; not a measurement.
{"formula": "CuMn(PO4)2", "space_group": "P2_1/m", "property": "band gap", "method": {"name": "HSE06, without phonons or spin–orbit coupling", "program": "dft", "known_error": "In our tests on 44 magnetic insulators of 3d metals, HSE06 missed the measured gap, mostly an edge of absorption, by 0.7 eV on average, and was usually too wide."}, "notes": ["Those differ slightly, which adds to the error of any difference between the runs, and can by itself fail a check.", "HSE06 can hold up moments and open a false gap in a compound that is really a metal, as many with one d electron or a mixed valence are.", "The remaining notes are on the crystal's structure and ground state.", "r²SCAN binds monovalent Cu in oxides too weakly against divalent Cu and the metal, by about 0.1 eV for each Cu atom in our test against measurement. So it makes Cu₂O unstable against CuO and Cu, though the real one is stable.", "r²SCAN+U can choose the wrong magnetic order, or give one to a crystal that really has none."], "caution": "The crystal's structure or ground state is in some doubt; see the notes after the results.", "values": {"band_gap_eV": 0.51, "gap_type": "direct", "valence_top_at": "Γ", "conduction_bottom_at": "Γ", "least_direct_gap_eV": 0.51, "sizes_of_the_largest_moments_within_atomic_spheres_μB": {"Mn": 3.28, "Cu": 0.1}}, "structure": {"cell": {"a": 4.964, "b": 5.946, "c": 9.892, "beta": 93.66}, "sites": [["Cu", "2e", 0.1397, 0.25, 0.1922], ["Mn", "2e", 0.4255, 0.25, 0.7024], ["P", "2e", 0.5922, 0.25, 0.3975], ["P", "2e", 0.9457, 0.25, 0.8899], ["O", "2e", 0.2443, 0.25, 0.866], ["O", "2e", 0.2831, 0.25, 0.3657], ["O", "2e", 0.635, 0.25, 0.5521], ["O", "2e", 0.9068, 0.25, 0.0423], ["O", "4f", 0.219, 0.5547, 0.1802], ["O", "4f", 0.2757, 0.544, 0.6643]], "relaxed_in": "r²SCAN+U (U = 1.7 eV on Mn)", "starting_structure": "a calculated one from the Materials Project"}, "ground_state": {"method": "r²SCAN+U", "program": "dft", "energy_above_hull_meV_per_atom": 52, "band_gap_eV": 0.0, "magnetic_order": "ferromagnetic", "kind_of_order_is_decided_in_this_method": false}, "notes_on_the_results": {"notes": ["Both edges belong to the majority spin.", "The structure was relaxed as a metal's, since r²SCAN+U leaves it no gap.", "The remaining notes are on the crystal's structure and ground state.", "The magnetic order is undecided, since the lowest states are too close to rank with confidence.", "The gap depends on the order: in r²SCAN+U and on the same k-points, another state, with opposed spins and no net moment, has a gap of 0.26 eV.", "The crystal comes out as a metal with its U, which suits insulators: a U favours moments, and an order of charges or orbitals that would open a gap can be missed."]}, "run_times": {"this_property": ["HSE06 single point with band energies, 2 runs (24 atoms, 60 k-points, spin-polarised): 2.6 min (bands at 13 k-points) and 2.7 min (bands at 5 k-points) on 16 vCPUs (AMD EPYC).", "PBEsol+U single point, 2 runs (24 atoms, 12 k-points, spin-polarised): 12 to 14 s each on 4 vCPUs (AMD EPYC).", "PBEsol+U search for the lowest filling of the orbitals (24 atoms, 12 k-points, spin-polarised, light settings): 44 s on 4 vCPUs (AMD EPYC).", "HSE06 single point with band energies (24 atoms, 60 k-points, bands at 13 k-points, spin-polarised): 11 min on 32 vCPUs (AMD EPYC).", "Together these used 7.4 vCPU-hours."]}}